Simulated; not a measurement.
{"formula": "Rb2LiAlSb2", "space_group": "Ibam", "property": "relaxed structure and formation energy", "method": {"name": "r²SCAN+rVV10", "program": "dft"}, "notes": ["A learned potential took the relaxation's first steps, and DFT finished it. No distortion of lower symmetry was looked for, except any that an order of spins or orbitals brings, so the crystal may be unstable against one.", "The values with spin–orbit coupling rest on a further run, with no atom moved. All the others leave it out.", "The hull is built from a list of measured and predicted phases of these elements, in the same method. Most of those were relaxed by a learned potential and then loosely by DFT, which in a few left the potential's cell as it was.", "The formation energy is relative to bcc Rb, bcc Li, fcc Al and rhombohedral Sb.", "Our list of phases has no other structure of this formula, so none was compared.", "The gap in r²SCAN+rVV10 is typically 20 to 30% too narrow, by our tests.", "With spin–orbit coupling a gap in r²SCAN+rVV10 is usually too narrow, so it needn't be nearer the real one than the gap without."], "values": {"formation_energy_eV_per_atom": -0.648, "energy_above_hull_meV_per_atom": 0, "cohesive_energy_eV_per_atom": 2.75, "band_gap_eV": 1.51, "gap_is_direct": false, "least_direct_gap_eV": 1.58, "density_g_per_cm3": 3.91, "volume_Å3_per_atom": 31.74, "magnetic_order": "none", "formation_energy_with_spin_orbit_eV_per_atom": -0.648, "band_gap_with_spin_orbit_eV": 1.34, "least_direct_gap_with_spin_orbit_eV": 1.41, "dimensions_of_bonding": 3, "is_polar": false, "nearest_neighbours_Å": {"Al–Sb": 2.74, "Li–Sb": 2.94, "Rb–Sb": 3.63}, "neighbours": {"Rb": "5 Sb at 3.63 to 3.88 Å, 2 Li at 3.65 Å, 2 Al at 3.77 Å and 4 Rb (2 at 4.26 and 2 at 4.27 Å) [1 more Sb at 4.31 Å]", "Li": "4 Sb at 2.94 Å, 2 Li at 3.41 Å, 2 Al at 3.42 Å and 4 Rb at 3.65 Å", "Al": "4 Sb at 2.74 Å, 2 Al at 3.41 Å, 2 Li at 3.42 Å and 4 Rb at 3.77 Å", "Sb": "2 Al at 2.74 Å, 2 Li at 2.94 Å and 5 Rb at 3.63 to 3.88 Å [1 more Rb at 4.31 Å]"}, "lowest_mixture_of_other_formulas": [{"formula": "Rb3Al2Sb3", "space_group": "P2_1/m", "share_of_atoms": 0.593, "formation_energy_eV_per_atom": -0.528, "structure_is_by_analogy": true}, {"formula": "Li3Sb", "space_group": "P6_3/mmc", "share_of_atoms": 0.222, "formation_energy_eV_per_atom": -0.729, "structure_is_from": "the Materials Project"}, {"formula": "Rb6AlSb3", "space_group": "P2_1/m", "share_of_atoms": 0.185, "formation_energy_eV_per_atom": -0.573, "structure_is_from": "the Materials Project"}], "energy_above_that_mixture_meV_per_atom": -67}, "structure": {"cell": {"a": 6.831, "b": 16.36, "c": 6.815}, "sites": [["Rb", "8j", 0.2317, 0.172, 0], ["Li", "4a", 0, 0, 0.25], ["Al", "4b", 0.5, 0, 0.25], ["Sb", "8j", 0.2258, 0.4092, 0]], "relaxed_in": "r²SCAN+rVV10", "before_relaxation": {"source": "a calculated one from the Open Quantum Materials Database", "space_group": "Ibam", "cell": {"a": 6.875, "b": 16.658, "c": 6.884}, "sites": [["Rb", "8j", 0.233, 0.1699, 0], ["Li", "4a", 0, 0, 0.25], ["Al", "4b", 0.5, 0, 0.25], ["Sb", "8j", 0.226, 0.4102, 0]]}}, "notes_on_the_results": {"notes": ["The relaxed crystal is itself among the listed phases, one from OQMD.", "No moments survive from a start with parallel spins.", "The band gap is indirect, from the zone-boundary point k = (0, 1, 0) to a point near k = (0, 1, 0.33). The least direct gap lies at Γ. Here k is in the reciprocal axes of the conventional cell."], "on_the_method": {"known_error": "On compounds with a large volume per atom in our tests, it missed measured formation enthalpies by 0.06 eV per atom and volumes by 1.7% on average. Its competing phases and elements may have used any of our builds. Put on one zero, their energies agreed within 0.13 meV per atom in nine of ten, but about one magnetic run in fifty ended in another state."}}, "run_times": {"relaxation_and_ground_state": ["The learned potential PET-MAD, first guess at the structure, which DFT may not use (12 atoms): 10 s on 4 vCPUs (AMD EPYC).", "r²SCAN+rVV10 single point, 3 runs (12 atoms): from 7 s (16 k-points) to 27 s (120 k-points) on 4 vCPUs (Intel Xeon), summing to 51 s.", "r²SCAN+rVV10 relaxation (12 atoms, 32 k-points, 5 steps): 9 s on 16 vCPUs (Intel Xeon).", "r²SCAN+rVV10 single point with band energies, 2 runs (12 atoms, 32 k-points): 11 s (bands at 61 k-points) and 11 s (bands at 52 k-points) on 16 vCPUs (Intel Xeon).", "r²SCAN+rVV10 single point with band energies (12 atoms, 32 k-points, bands at 26 k-points): 17 s on 4 vCPUs (Intel Xeon).", "r²SCAN+rVV10+SOC single point with band energies, 2 runs (12 atoms, 16 k-points): 10 s (bands at 10 k-points) and 30 s (with a search for the band edges over many further k-points) on 16 vCPUs (Intel Xeon).", "Together these used 24 vCPU-minutes."]}}